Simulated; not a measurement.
{"formula": "YbUPo4", "space_group": "Imm2", "property": "a calculation that gave no result", "of": {"calculation": "a calculation of field gradients", "settings": {"element": "Po", "spin_orbit": false}}, "method": {"name": "a calculation of field gradients, for the crystal as relaxed in r²SCAN+rVV10", "program": "dft"}, "notes": ["The remaining notes are on the crystal's structure and ground state.", "Nearly all the compounds of Po from which the hull is built are copies of like elements' compounds, so a missing competing phase is likelier than usual.", "r²SCAN binds trivalent Yb too weakly, by about 0.6 eV for each Yb atom beyond its usual error, and divalent YbCl₂ by 0.4, in our tests against measurement. It also puts Yb's filled 4f levels too high, which narrows the gap of a compound of divalent Yb or closes it.", "A partly filled 5f shell has several states in r²SCAN, and a calculation can end in one that is up to 0.1 eV per atom above the lowest, with another gap and another ranking of the magnetic orders. In our tests, r²SCAN's volumes for metals with moments on uranium ran from 4% too small to 7% too large.", "Spin–orbit coupling, which is left out, splits the 5f bands of uranium, and DFT can miss strong correlation in them, so the real states at the Fermi level may be quite different.", "r²SCAN+rVV10 can give a metal moments that are too large, or that the real one lacks, and can choose the wrong order."], "caution": "The crystal's structure or ground state is in some doubt; see the notes after the results.", "structure": {"cell": {"a": 4.324, "b": 6.333, "c": 14.592}, "sites": [["Yb", "2a", 0, 0, 0], ["U", "2a", 0, 0, 0.2814], ["Po", "2b", 0, 0.5, 0.3446], ["Po", "2b", 0, 0.5, 0.9397], ["Po", "4d", 0, 0.2539, 0.6468]], "relaxed_in": "r²SCAN+rVV10", "starting_structure": "a guess, made by putting other elements into another crystal's structure, with its cell estimated from like compounds, by learned potentials and a fit to DFT's volumes"}, "ground_state": {"method": "r²SCAN+rVV10", "program": "dft", "energy_above_hull_meV_per_atom": 39, "magnetic_order": "antiferromagnetic", "kind_of_order_is_decided_in_this_method": false}, "notes_on_the_results": {"notes": ["The electrons settled in another state when they were calculated again.", "The remaining notes are on the crystal's structure and ground state.", "Two compounds that might be among its lowest competing phases, U₁₁Po₂₀ (structure by analogy, space group P4, with 31 atoms in its primitive cell) and U₃Po₅ (structure by analogy, space group Pnma, with 32 atoms in its primitive cell), went uncalculated, so the energy above the hull may be too low.", "The ground state's moments on uranium are the spins alone, without the orbital moments that spin–orbit coupling brings. The real moments on uranium, and their order, may be quite different, and in many such metals they vanish.", "The magnetic order is undecided, since the lowest states are too close to rank with confidence."]}, "run_times": {"this_calculation": ["r²SCAN+rVV10 single point with electric field gradients, 3 runs (12 atoms, 525 k-points, spin-polarised): 16 to 17 min each on 16 vCPUs (Intel Xeon), summing to 49 min."]}}